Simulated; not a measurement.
{"formula": "TiFe5Al4", "space_group": "P4/mmm", "property": "magnetic ground state among collinear orders", "method": {"name": "r²SCAN", "program": "dft", "known_error": "On metals of V to Ni other than oxides and halides in our tests, it told rightly whether a magnet has a net moment or is an antiferromagnet in 82 of 96, made strong magnets' net moments 14% too large on average, and gave moments to 13 of 22 that have no magnetic order. Its competing phases and elements may have used any of our builds. Put on one zero, their energies agreed within 0.13 meV per atom in nine of ten, but about one magnetic run in fifty ended in another state."}, "notes": ["The moments are spins alone, and a site's is that within a sphere whose radius is about 0.4 of its atom's shortest bond.", "A label such as Fe1 counts that element's sites, in the structure's order.", "r²SCAN puts the magnetic metals Cr, Fe and Co too low in energy beside many of their compounds, so one that has been made can seem unstable, most of all where that element is among its competing phases.", "Plain r²SCAN's moments in the antiferromagnetic metals that we tested were about right where the measured ones are large, but 1 to 2 μB too high where those are about 2 μB or less. Plain r²SCAN also gives moments, small or large, to many metals that have no magnetic order."], "caution": "Some of these results are doubtful; see the notes after them.", "structure": {"cell": {"a": 2.899, "c": 14.737}, "sites": [["Ti", "1a", 0, 0, 0], ["Fe", "1d", 0.5, 0.5, 0.5], ["Fe", "2h", 0.5, 0.5, 0.0987], ["Fe", "2h", 0.5, 0.5, 0.2971], ["Al", "2g", 0, 0, 0.1918], ["Al", "2g", 0, 0, 0.3988]], "relaxed_in": "r²SCAN", "starting_structure": "a calculated one from the Alexandria database"}, "values": {"magnetic_order": "antiferromagnetic", "kind_of_order_is_decided_in_this_method": true, "net_moment_μB_per_formula_unit": 0.0, "site_moments_μB": {"Fe1": [2.19, -2.19], "Fe2": [0.41, -0.41], "Fe3": [2.29, -2.29]}, "list_of_orders_from_another_structure_or_filling": [{"order": "the ground state's order (spins opposed in half of the Fe1–Fe1 pairs at 2.90 Å, all of the Fe1–Fe3 pairs at 2.99 Å and none of the Fe3–Fe3 pairs at 8.76 Å)", "energy_meV_per_magnetic_atom": -109}, {"order": "spins opposed in half of the Fe1–Fe1 pairs at 2.90 Å, all of the Fe1–Fe3 pairs at 2.99 Å and all of the Fe3–Fe3 pairs at 8.76 Å", "energy_meV_per_magnetic_atom": -108}, {"order": "spins opposed in none of the Fe1–Fe1 pairs at 2.90 Å, all of the Fe1–Fe3 pairs at 2.99 Å and none of the Fe3–Fe3 pairs at 8.76 Å", "energy_meV_per_magnetic_atom": -43}, {"order": "spins opposed in all of the Fe1–Fe1 pairs at 2.90 Å, none of the Fe1–Fe3 pairs at 2.99 Å and none of the Fe3–Fe3 pairs at 8.76 Å", "energy_meV_per_magnetic_atom": -12.2}, {"order": "parallel spins", "energy_meV_per_magnetic_atom": 0}]}, "ground_state": {"method": "r²SCAN", "program": "dft", "energy_above_hull_meV_per_atom": 91}, "notes_on_the_results": {"notes": ["By their coarse meshes of k-points, the list's energies can be several meV off.", "The runs in the list of orders had another structure, spin state or filling of the orbitals than the ground state, so their energies don't measure the coupling of its spins.", "Spins are opposed in half of the Fe1–Fe1 pairs at 2.90 Å and in half of the Fe3–Fe3 pairs at 2.90 Å.", "This is the lowest state found from 45 collinear starts. The list's distances and energies, per magnetic atom, are from rougher runs with fewer k-points, on one structure close to the final one. With the two compared states relaxed and with the full k-points, this state lies 53 meV per magnetic atom below parallel spins. The list leaves out further states, from +6.3 up. The atoms that count as magnetic here are 3/5 of the Fe.", "Parallel spins gain 45 meV per magnetic atom when they are relaxed from the opposed order's symmetrised structure and larger moments. That shifts atoms by up to 0.20 Å, and the gain includes any tilts or other moves that come with it. The comparison of the orders is with that state.", "In its magnetic order, a distortion strains the crystal by up to 1.7%, which is averaged out in the structure that is given."]}}